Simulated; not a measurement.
{"formula": "Er3Cu4Si4", "space_group": "Immm", "property": "relaxed structure and formation energy", "method": {"name": "r²SCAN", "program": "our DFT code", "known_error": "On compounds of trivalent lanthanides with 4f in the core in our tests, it missed measured volumes by 1.5% and five formation enthalpies by 0.1 eV per atom on average. Its competing phases and elements may have used one too. Put on one zero, their energies agreed within 0.13 meV per atom in nine of ten, but about one magnetic run in fifty ended in another state."}, "notes": ["A learned potential took the relaxation's first steps, and DFT finished it. No distortion of lower symmetry was looked for, except any that an order of spins or orbitals brings, so the crystal may be unstable against one.", "The hull is built from a list of measured and predicted phases of these elements, in the same method. Most of those were relaxed by a learned potential and then loosely by DFT, which in a few left the potential's cell as it was.", "The states at the Fermi level are averaged over about 0.1 eV.", "A label such as Er1 counts that element's sites, in the structure's order.", "Our list of phases has no other structure of this formula, so none was compared.", "Er is calculated as trivalent, with its 4f electrons held in the core, so their moment and levels are left out. Its PAW file is pslibrary's, regenerated with an added f projector that was set by agreement with VASP."], "values": {"formation_energy_eV_per_atom": -0.687, "energy_above_hull_meV_per_atom": 0, "band_gap_eV": 0.0, "states_at_fermi_level_per_eV_per_atom": 0.2, "unenhanced_sommerfeld_coefficient_mJ_per_K2_per_mol_of_atoms": 0.47, "density_g_per_cm3": 8.06, "volume_Å3_per_atom": 16.26, "magnetic_order_without_4f_moments": "none", "dimensions_of_bonding": 3, "is_polar": false, "nearest_neighbours_Å": {"Si–Si": 2.4, "Cu–Si": 2.43, "Er–Si": 2.89, "Er–Cu": 2.91}, "neighbours": {"Er1": "6 Si (4 at 2.89 and 2 at 2.92 Å) and 8 Cu at 3.31 Å", "Er2": "6 Cu (4 at 2.91 and 2 at 2.99 Å), 6 Si (2 at 2.92 and 4 at 2.95 Å) and 1 Er at 3.51 Å [2 more Si at 3.44 Å]", "Cu": "4 Si (1 at 2.43, 2 at 2.47 and 1 at 2.53 Å), 1 Cu at 2.47 Å and 5 Er (2 at 2.91, 1 at 2.99 and 2 at 3.31 Å) [2 more Cu at 3.09 Å]", "Si1": "1 Si at 2.40 Å, 2 Cu at 2.43 Å and 6 Er (2 at 2.89 and 4 at 2.95 Å)", "Si2": "6 Cu (4 at 2.47 and 2 at 2.53 Å) and 3 Er at 2.92 Å [2 more Er at 3.44 Å]"}, "lowest_mixture_of_other_formulas": [{"formula": "ErCuSi", "space_group": "P6_3/mmc", "share_of_atoms": 0.545, "formation_energy_eV_per_atom": -0.731, "structure_is_from": "the Materials Project"}, {"formula": "ErCu2Si2", "space_group": "I4/mmm", "share_of_atoms": 0.455, "formation_energy_eV_per_atom": -0.622, "structure_is_from": "the Materials Project"}], "energy_above_that_mixture_meV_per_atom": -5}, "structure": {"cell": {"a": 4.085, "b": 6.479, "c": 13.521}, "sites": [["Er", "2a", 0, 0, 0], ["Er", "4j", 0.5, 0, 0.3703], ["Cu", "8l", 0, 0.3091, 0.3307], ["Si", "4h", 0, 0.1853, 0.5], ["Si", "4i", 0, 0, 0.2161]], "relaxed_in": "r²SCAN", "before_relaxation": {"source": "a calculated one from the Materials Project", "space_group": "Immm", "cell": {"a": 4.081, "b": 6.482, "c": 13.504}, "sites": [["Er", "2a", 0, 0, 0], ["Er", "4j", 0.5, 0, 0.3699], ["Cu", "8l", 0, 0.3091, 0.3303], ["Si", "4h", 0, 0.1851, 0.5], ["Si", "4i", 0, 0, 0.216]]}}, "measured": ["The measured magnetic order is antiferromagnetic, by neutron diffraction, on a powder (Wawrzyńska and Szytuła, Materials Science-Poland, 2006). The calculation holds the 4f electrons of Er in the core, and so leaves out their moments.", "A real order can be non-collinear, or repeat over a longer distance than any of the few arrangements that are calculated."], "notes_on_the_results": {"notes": ["The formation energy is relative to hcp Er (with weak ferromagnetic 5d moments in r²SCAN; another order or stacking of that metal may lie slightly lower), fcc Cu and diamond Si.", "The relaxed crystal is itself among the listed phases, one from the Materials Project, and the Materials Project or the COD lists a sample in its space group.", "Formation energies here have false steps from one lanthanide to the next. The energy above the hull mostly cancels these steps. These calculations overstate the lanthanides' contraction. In our r²SCAN tests against measured cells, insulators' volumes were typically 2% too large with Pr or Nd and 1 to 2% too small with Dy to Tm, against 0.5% too large with Y, La or Lu.", "No lower state came from starting with parallel spins."]}, "run_times": {"relaxation_and_ground_state": ["The learned potential PET-OMat, first guess at the structure, which DFT may not use (11 atoms): 9 s on 4 vCPUs (AMD EPYC).", "Our DFT code, r²SCAN single point, 5 runs (11 atoms): from 11 s (48 k-points, spin-polarised) to 26 s (480 k-points) on 4 vCPUs (AMD EPYC), summing to 87 s.", "Our DFT code, r²SCAN relaxation, 2 runs (11 atoms): 9 s (240 k-points, 5 steps) and 12 s (480 k-points, 3 steps) on 16 vCPUs (AMD EPYC).", "Our DFT code, r²SCAN single point with band energies (11 atoms, 240 k-points, bands at 210 k-points): 12 s on 16 vCPUs (AMD EPYC).", "Together these used 15 vCPU-minutes."]}}